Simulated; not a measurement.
{"formula": "TlHgAs3S6", "space_group": "P2_1/c", "property": "Bader charges", "method": {"name": "r²SCAN, with Bader's analysis of the density", "program": "our DFT code", "known_error": "In our tests on over 100 crystals, our DFT code's and VASP's mean charges of an element differed by 0.01 e in the median, and by about 0.3 e at most, in perchlorates, where our DFT code's match a calculation with all the electrons."}, "notes": ["Sites are numbered by element in the order of the structure's list, and are given only where an element's atoms differ by 0.05 e or more.", "A Bader charge is not an oxidation state: in a salt it's usually smaller, and in an alloy it also counts how the atoms share the space.", "Our own script averages the atoms' charges, and gives any maximum of the density on a bond between two like atoms of a non-metal or metalloid to those atoms.", "The values leave out spin–orbit coupling.", "The remaining notes are on the crystal's structure and ground state.", "The gap in r²SCAN is typically 20 to 30% too narrow, by our tests."], "caution": "The crystal's structure or ground state is in some doubt; see the notes after the results.", "values": {"mean_charges_e": {"Tl": 0.68, "Hg": 0.6, "As": 0.85, "S": -0.64}, "charges_of_unlike_sites_e": {"S1": -0.6, "S2": -0.63, "S3": -0.75, "S4": -0.6, "S5": -0.61, "S6": -0.62}, "mean_basin_volumes_Å3": {"Tl": 32.4, "Hg": 23.3, "As": 21.2, "S": 27.8}}, "structure": {"cell": {"a": 6.103, "b": 11.759, "c": 17.183, "beta": 109.79}, "sites": [["Tl", "4e", 0.0689, 0.1157, 0.1912], ["Hg", "4e", 0.1805, 0.5986, 0.0973], ["As", "4e", 0.3123, 0.1661, 0.9176], ["As", "4e", 0.4061, 0.633, 0.931], ["As", "4e", 0.4477, 0.1308, 0.7466], ["S", "4e", 0.063, 0.6402, 0.9513], ["S", "4e", 0.2232, 0.6415, 0.7892], ["S", "4e", 0.2478, 0.1555, 0.3814], ["S", "4e", 0.3489, 0.636, 0.6169], ["S", "4e", 0.3698, 0.5565, 0.2419], ["S", "4e", 0.493, 0.1776, 0.0568]], "relaxed_in": "r²SCAN", "starting_structure": "a measured one from the Crystallography Open Database"}, "ground_state": {"method": "r²SCAN", "program": "our DFT code", "energy_above_hull_meV_per_atom": 0, "magnetic_order": "none"}, "notes_on_the_results": {"notes": ["The remaining notes are on the crystal's structure and ground state.", "Its volume ends 7% larger than in the measured structure from which it began, which is beyond the usual error."]}, "run_times": {"this_property": ["Our DFT code, r²SCAN single point with Bader charges (44 atoms, 36 k-points): 40 s on 16 vCPUs (AMD EPYC)."]}}